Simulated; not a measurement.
{"molecule": "IrOCl", "what": "How chlorooxoiridium ionises, takes up an electron and breaks into ions, in the gas", "formula": "ClIrO", "about": "Each species is calculated as one molecule in vacuum, in its lowest form found. Molecules are chosen to fill series, and some have never been made.", "series": ["The ions of MOCl, in the gas", "The ions of Ir(O)X, in the gas", "The ions of IrOₙCl, in the gas", "The ions of IrOClₙ, in the gas", "Ions by the loss of O from MOCl, in the gas", "Ions by the loss of O from Ir(O)X, in the gas", "Ions by the loss of O from IrOClₙ, in the gas", "Ions by the loss of Cl from MOCl, in the gas", "Ions by the loss of X from Ir(O)X, in the gas", "Ions by the loss of Cl from IrOₙCl, in the gas", "Ions by the loss of Cl from IrOClₙ, in the gas"], "method": {"program": "PySCF 2.15.1, with density fitting. Our own code converges most of its orbitals, by direct minimisation, moves the atoms, and does some of its sums in a faster order.", "structures": "Relaxed in ωB97X-D3(BJ) and def2-TZVP (def2-SVP on C and H past 12 atoms), with core potentials beyond Kr, and with diffuse s and p functions for an anion. Differences of its forces gave the harmonic vibrations. Hirshfeld's charges and spins rest on spherical, spin-restricted Hartree–Fock atoms in their ground configurations, with fractional fillings.", "search": "A neutral's shapes, conformers and spins were searched with the learned potential OrbMol-v2, and then with DFT. Each ion was relaxed in its likely spins, first in def2-SVP, from the neutral's structure, from forms that the potential proposed and, with up to 8 atoms, from stretched and bent ones. It's the lowest form that any start reached, even if its bonds changed. Other isomers weren't searched for, and may lie lower.", "energies": "Differences of single points on those structures, with all electrons and scalar relativity (X2C), in x2c-TZVPPall with diffuse s, p and d functions (on H, x2c-TZVPall with a diffuse s). Each electronic state is the lowest found in ωB97X-D3(BJ), and the other methods start from it. Open shells are unrestricted, and so is a singlet where that was found to lower it. The main method is ωB97M-V, whose VV10 term is added after convergence, and B2GP-PLYP is a double hybrid. Each species has the spin that is lowest in ωB97M-V, unless all three other functionals put another lower. PBE0, and r²SCAN more so, tend to spread a hole or an extra electron too widely, which makes such ions too stable. An anion counts only if it holds its electron, in ωB97M-V and at its own structure, since the energy of one that doesn't depends on the basis.", "CCSD(T)": "On BHandHLYP's determinant of the same state, in x2c-QZVPPall with diffuse s to f functions (on H, x2c-TZVPPall with diffuse s and p). The empty orbitals are cut to the natural ones with fillings over about 10⁻⁴, and MP2 adds the rest. The valence is correlated, with the outer core of groups 1 to 12 and the filled d shell of groups 13 and 14. It isn't extrapolated to a complete basis.", "shared_terms": "Every method's value includes the same spin–orbit shift, from two-component X2C with Boettger's screening, in a split-valence basis, with 30% exact and 70% non-collinear Slater exchange, whose spin part is scaled where a transition metal's spin would otherwise change. In tests that scaling itself lowered a state by up to 0.14 eV (2% of an ionisation energy), and which states had it isn't recorded. The shift can also miss much of a degenerate level's lowering, which matters most in small radicals of heavy metals. Adiabatic values and thresholds are for 0 K, with the same unscaled zero-point energies. Vertical ones have none. An affinity is positive where the anion lies below the neutral.", "neutrals_whose_search_was_refined_in_PBE0-D3(BJ)_in_dft": ["IrCl"]}, "checks_against_measurements": ["On 24 measured vertical ionisation energies of transition metals' compounds (d⁰ and d¹⁰ halides and oxides, metallocenes and two carbonyls), ωB97M-V is off by a mean of 0.22 eV (2.3%), which passes the limit of 5% that was set beforehand, as do its trends. It had no case like this one, so this counts as unchecked.", "On 23 measured adiabatic ionisation energies of transition metals' compounds (small oxides, carbonyls, Cp compounds and three monofluorides), ωB97M-V is off by a mean of 0.22 eV (2.9%), which passes the limit of 5% that was set beforehand, as do its trends. It had no case like this one, so this counts as unchecked.", "On 36 measured adiabatic electron affinities of transition metals' compounds (mostly oxides and carbonyls, with only two halides), ωB97M-V is off by a mean of 0.20 eV (9.8%), which passes the limit of 12% that was set beforehand, as do its trends. It had no case like this one, so this counts as unchecked.", "On 14 measured vertical detachment energies (two thirds of them of metal halides' closed-shell anions), ωB97M-V is off by a mean of 0.13 eV (2.7%), but that is too few to judge. It gave no value for 1 more. Its mean signed error is -2.0%, and its largest is 0.22 eV. Its differences between related molecules are 17% off, and 5 of the 5 that are clearly not zero have the right sign. The other methods' mean errors are PBE0-D3(BJ) 11.1% on 14, r²SCAN-D4 15.0% on 14, B2GP-PLYP-D3(BJ) 5.4% on 14, CCSD(T) 1.2% on 14.", "On 16 measured thresholds of dissociative ionisation (of halomethanes, three hydrides and three carbonyls), ωB97M-V is off by a mean of 0.25 eV (2.1%), which passes the limit of 3% that was set beforehand, as do its trends. It had no case like this one, so this counts as unchecked.", "Vertical affinities and the other thresholds have no check of their own."], "check_of_the_search": "120 of these molecules, of up to 25 atoms, were drawn at random and calculated again from other starts, with twice the search. Of 63 main-group ones, 59 kept their ionisation energies and adiabatic affinity within 0.05 eV (about 0.5% of an ionisation energy), and in 1 a value changed by over 0.2 eV or only one search found the ion. Of 57 with a transition metal, 54 kept their ionisation energies and adiabatic affinity within 0.05 eV (about 0.5% of an ionisation energy), and in none a value changed by over 0.2 eV or only one search found the ion.", "check_in_a_second_code": "Psi4 1.11 repeated ωB97M-V's single points for 56 small molecules drawn at random, from its own first guess and with no search for the electronic state. Of 99 adiabatic ionisation energies and affinities, 88 agree within 0.02 eV (about 0.2% of an ionisation energy, or 1% of an affinity), and 9 differ by over 0.1 eV. In 8 of those Psi4's total energies are the higher, as they would be if it stopped in a higher state. The median difference is 0.3 meV. ", "doubts": ["Some of these results are doubtful; see the notes after them."], "ionisation": {"vertical_ionisation_energy": {"eV": {"ωB97M-V": 10.15, "PBE0-D3(BJ)": 10.05, "r²SCAN-D4": 10.02, "B2GP-PLYP-D3(BJ)": 10.39, "CCSD(T)": 10.13}, "agreement": "They agree on its sign, and span 0.37 eV (4% of ωB97M-V's).", "of_which_eV": {"spin–orbit": 0.21}}, "adiabatic_ionisation_energy": {"eV": {"ωB97M-V": 10.07, "PBE0-D3(BJ)": 9.97, "r²SCAN-D4": 9.95, "B2GP-PLYP-D3(BJ)": 10.2, "CCSD(T)": 10.15}, "agreement": "They agree on its sign, and span 0.25 eV (2% of ωB97M-V's).", "of_which_eV": {"zero-point": 0.01, "spin–orbit": 0.2}}, "the_ion's_relaxation_from_the_neutral's_structure_in_ωB97M-V_eV": -0.09, "the_orbital_that_is_emptied_in_ωB97M-V": {"percent_on": {"Ir 6s": 44, "Ir 5d": 39, "O 2p": 15}, "rms_radius_Å": 1.4, "without_that_electron_it_is_a": "doublet"}}, "attachment": {"vertical_electron_affinity": {"eV": {"ωB97M-V": 2.42, "PBE0-D3(BJ)": 2.43, "r²SCAN-D4": 2.32, "B2GP-PLYP-D3(BJ)": 2.2, "CCSD(T)": 2.27}, "agreement": "They agree on its sign, and span 0.23 eV (10% of ωB97M-V's).", "of_which_eV": {"spin–orbit": -0.12}}, "adiabatic_electron_affinity": {"eV": {"ωB97M-V": 2.69, "PBE0-D3(BJ)": 2.66, "r²SCAN-D4": 2.6, "B2GP-PLYP-D3(BJ)": 2.42, "CCSD(T)": 2.59}, "agreement": "They agree on its sign, and span 0.27 eV (10% of ωB97M-V's).", "of_which_eV": {"zero-point": 0.01, "spin–orbit": -0.03}}, "anion's_vertical_detachment_energy": {"eV": {"ωB97M-V": 2.83, "PBE0-D3(BJ)": 2.79, "r²SCAN-D4": 2.64, "B2GP-PLYP-D3(BJ)": 2.73, "CCSD(T)": 2.69}, "agreement": "They agree on its sign, and span 0.19 eV (7% of ωB97M-V's).", "of_which_eV": {"spin–orbit": -0.16}}, "the_ion's_relaxation_from_the_neutral's_structure_in_ωB97M-V_eV": -0.18, "the_extra_electron's_orbital_in_the_relaxed_anion_in_ωB97M-V": {"percent_on": {"Ir 5d": 57, "O 2p": 28, "Cl 3p": 7, "Ir 6s": 5}, "rms_radius_Å": 1.5, "note": "One of the two states is a broken-symmetry singlet, which can make this orbital too local.", "without_that_electron_it_is_a": "singlet"}}, "breaking": {"a_threshold_is": "The least energy that an electron has to bring, for two parts at rest in their lowest forms. An ion can appear later than that, since no barrier or rate of breaking is calculated, and attachment happens only at the molecule's resonances, which aren't calculated either. A negative threshold means that the step gives out energy. To break a bond into neutrals or an ion pair, an electron usually has to excite the molecule first, which can take several eV more than the energy given. Only the breaks that are listed were calculated, and another, such as one within a ligand or the loss of H2 or HX, may need less.", "breaks": [{"parts": [{"species": "IrCl", "name": "iridium monochloride", "spins": {"IrCl": "triplet", "IrCl⁺": "quartet", "IrCl⁻": "quartet"}, "in_ωB97M-V_eV": {"adiabatic ionisation energy": 9.02, "adiabatic electron affinity": 1.75}}, {"species": "O", "name": "oxygen atom", "spins": {"O": "triplet", "O⁺": "quartet", "O⁻": "doublet"}, "in_ωB97M-V_eV": {"adiabatic ionisation energy": 13.79, "adiabatic electron affinity": 1.47}}], "thresholds": [{"bond dissociation energy at 0 K": "IrOCl → IrCl + O", "eV": {"ωB97M-V": 4.93, "PBE0-D3(BJ)": 5.07, "r²SCAN-D4": 5.54, "B2GP-PLYP-D3(BJ)": 5.59, "CCSD(T)": 5.5}, "agreement": "They agree on its sign, and span 0.66 eV (13% of ωB97M-V's).", "of_which_eV": {"zero-point": -0.07, "spin–orbit": -0.22}}, {"dissociative ionisation": "e⁻ + IrOCl → IrCl⁺ + O + 2 e⁻", "eV": {"ωB97M-V": 13.95, "PBE0-D3(BJ)": 14.03, "r²SCAN-D4": 14.59, "B2GP-PLYP-D3(BJ)": 14.69, "CCSD(T)": 14.53}, "agreement": "They agree on its sign, and span 0.74 eV (5% of ωB97M-V's).", "of_which_eV": {"zero-point": -0.07, "spin–orbit": -0.25}, "dissociation_energy_of_IrOCl⁺_into_these_in_ωB97M-V_eV": 3.88}, {"dissociative ionisation": "e⁻ + IrOCl → IrCl + O⁺ + 2 e⁻", "eV": {"ωB97M-V": 18.72, "PBE0-D3(BJ)": 18.9, "r²SCAN-D4": 19.23, "B2GP-PLYP-D3(BJ)": 19.24, "CCSD(T)": 19.0}, "agreement": "They agree on its sign, and span 0.52 eV (3% of ωB97M-V's).", "of_which_eV": {"zero-point": -0.07, "spin–orbit": -0.22}, "dissociation_energy_of_IrOCl⁺_into_these_in_ωB97M-V_eV": 8.65}, {"dissociative attachment": "e⁻ + IrOCl → IrCl⁻ + O", "eV": {"ωB97M-V": 3.18, "PBE0-D3(BJ)": 3.23, "r²SCAN-D4": 3.6, "B2GP-PLYP-D3(BJ)": 3.72, "CCSD(T)": 3.51}, "agreement": "They agree on its sign, and span 0.54 eV (17% of ωB97M-V's).", "of_which_eV": {"zero-point": -0.08, "spin–orbit": -0.06}, "dissociation_energy_of_IrOCl⁻_into_these_in_ωB97M-V_eV": 5.87}, {"dissociative attachment": "e⁻ + IrOCl → IrCl + O⁻", "eV": {"ωB97M-V": 3.46, "PBE0-D3(BJ)": 3.7, "r²SCAN-D4": 4.05, "B2GP-PLYP-D3(BJ)": 4.22, "CCSD(T)": 4.11}, "agreement": "They agree on its sign, and span 0.76 eV (22% of ωB97M-V's).", "of_which_eV": {"zero-point": -0.07, "spin–orbit": -0.22}, "dissociation_energy_of_IrOCl⁻_into_these_in_ωB97M-V_eV": 6.15}, {"ion pair": "e⁻ + IrOCl → IrCl⁺ + O⁻ + e⁻", "eV": {"ωB97M-V": 12.48, "PBE0-D3(BJ)": 12.67, "r²SCAN-D4": 13.1, "B2GP-PLYP-D3(BJ)": 13.31, "CCSD(T)": 13.13}, "agreement": "They agree on its sign, and span 0.83 eV (7% of ωB97M-V's).", "of_which_eV": {"zero-point": -0.07, "spin–orbit": -0.25}}]}, {"parts": [{"species": "IrO", "name": "iridium monoxide", "spins": {"IrO": "quartet", "IrO⁺": "quintet", "IrO⁻": "triplet"}, "in_ωB97M-V_eV": {"adiabatic ionisation energy": 9.36, "adiabatic electron affinity": 1.89}}, {"species": "Cl", "name": "chlorine atom", "spins": {"Cl": "doublet", "Cl⁺": "triplet", "Cl⁻": "singlet"}, "in_ωB97M-V_eV": {"adiabatic ionisation energy": 12.99, "adiabatic electron affinity": 3.59}}], "thresholds": [{"bond dissociation energy at 0 K": "IrOCl → IrO + Cl", "eV": {"ωB97M-V": 4.0, "PBE0-D3(BJ)": 3.99, "r²SCAN-D4": 4.32, "B2GP-PLYP-D3(BJ)": 4.26, "CCSD(T)": 4.32}, "agreement": "They agree on its sign, and span 0.33 eV (8% of ωB97M-V's).", "of_which_eV": {"zero-point": -0.04, "spin–orbit": -0.11}}, {"dissociative ionisation": "e⁻ + IrOCl → IrO⁺ + Cl + 2 e⁻", "eV": {"ωB97M-V": 13.36, "PBE0-D3(BJ)": 13.27, "r²SCAN-D4": 13.46, "B2GP-PLYP-D3(BJ)": 13.72, "CCSD(T)": 13.59}, "agreement": "They agree on its sign, and span 0.45 eV (3% of ωB97M-V's).", "of_which_eV": {"zero-point": -0.04, "spin–orbit": -0.05}, "dissociation_energy_of_IrOCl⁺_into_these_in_ωB97M-V_eV": 3.29}, {"dissociative ionisation": "e⁻ + IrOCl → IrO + Cl⁺ + 2 e⁻", "eV": {"ωB97M-V": 16.98, "PBE0-D3(BJ)": 16.96, "r²SCAN-D4": 17.35, "B2GP-PLYP-D3(BJ)": 17.14, "CCSD(T)": 17.22}, "agreement": "They agree on its sign, and span 0.39 eV (2% of ωB97M-V's).", "of_which_eV": {"zero-point": -0.04, "spin–orbit": -0.09}, "dissociation_energy_of_IrOCl⁺_into_these_in_ωB97M-V_eV": 6.91}, {"dissociative attachment": "e⁻ + IrOCl → IrO⁻ + Cl", "eV": {"ωB97M-V": 2.11, "PBE0-D3(BJ)": 2.02, "r²SCAN-D4": 2.1, "B2GP-PLYP-D3(BJ)": 2.24, "CCSD(T)": 2.13}, "agreement": "They agree on its sign, and span 0.22 eV (10% of ωB97M-V's).", "of_which_eV": {"zero-point": -0.04, "spin–orbit": 0.13}, "dissociation_energy_of_IrOCl⁻_into_these_in_ωB97M-V_eV": 4.8}, {"dissociative attachment": "e⁻ + IrOCl → IrO + Cl⁻", "eV": {"ωB97M-V": 0.41, "PBE0-D3(BJ)": 0.47, "r²SCAN-D4": 0.75, "B2GP-PLYP-D3(BJ)": 0.75, "CCSD(T)": 0.8}, "agreement": "They agree on its sign, and span 0.39 eV (95% of ωB97M-V's).", "of_which_eV": {"zero-point": -0.04, "spin–orbit": -0.07}, "dissociation_energy_of_IrOCl⁻_into_these_in_ωB97M-V_eV": 3.1}, {"ion pair": "e⁻ + IrOCl → IrO⁺ + Cl⁻ + e⁻", "eV": {"ωB97M-V": 9.77, "PBE0-D3(BJ)": 9.75, "r²SCAN-D4": 9.89, "B2GP-PLYP-D3(BJ)": 10.21, "CCSD(T)": 10.06}, "agreement": "They agree on its sign, and span 0.46 eV (5% of ωB97M-V's).", "of_which_eV": {"zero-point": -0.04, "spin–orbit": -0.01}}]}], "notes": ["In ωB97M-V the lowest dissociative ionisation here is e⁻ + IrOCl → IrO⁺ + Cl + 2 e⁻, at 13.36 eV. It's the lowest in the other methods too.", "In ωB97M-V the lowest dissociative attachment here is e⁻ + IrOCl → IrO + Cl⁻, at 0.41 eV. It's the lowest in the other methods too."]}, "structures": [{"species": "IrOCl", "spin": "singlet", "spins_relaxed": ["singlet", "triplet", "quintet"], "electronic_energies_of_other_low_spins_over_this_one_eV": {"triplet": {"ωB97M-V": 0.3, "PBE0-D3(BJ)": 0.29, "r²SCAN-D4": 0.43, "B2GP-PLYP-D3(BJ)": 0.62}}, "starts_relaxed": {"by the learned potential": 30, "by DFT": 15}, "in_ωB97X-D3(BJ)": {"parts": [{"part": "Ir", "count": 1, "Hirshfeld_charge_e": 0.23}, {"part": "O", "count": 1, "distances_Å": {"Ir–O": 1.651}, "Hirshfeld_charge_e": -0.15}, {"part": "Cl", "count": 1, "distances_Å": {"Ir–Cl": 2.153}, "Hirshfeld_charge_e": -0.07}], "angles_degrees": {"Cl–Ir–O": [158]}, "zero_point_energy_eV": 0.1, "harmonic_wavenumbers_cm⁻¹": "113 423 1070", "atoms_Å": "Ir 0.000 0.000 0.000; O -0.541 0.802 1.339; Cl 1.229 -1.320 -1.176"}}, {"species": "IrOCl⁺", "spin": "doublet", "⟨S²⟩_in_ωB97M-V": 0.77, "spins_relaxed": ["doublet", "quartet", "sextet"], "electronic_energies_of_other_low_spins_over_this_one_eV": {"quartet": {"ωB97M-V": 0.45, "PBE0-D3(BJ)": 0.31, "r²SCAN-D4": 0.22, "B2GP-PLYP-D3(BJ)": 0.55}}, "starts_relaxed": {"by the learned potential": 44, "by DFT": 17}, "in_ωB97X-D3(BJ)": {"parts": [{"part": "Ir", "count": 1, "Hirshfeld_charge_e": 0.8, "Hirshfeld_spin": 0.81}, {"part": "O", "count": 1, "distances_Å": {"Ir–O": 1.62}, "Hirshfeld_charge_e": 0.02, "Hirshfeld_spin": 0.24}, {"part": "Cl", "count": 1, "distances_Å": {"Ir–Cl": 2.112}, "Hirshfeld_charge_e": 0.18, "Hirshfeld_spin": -0.05}], "angles_degrees": {"Cl–Ir–O": [145]}, "zero_point_energy_eV": 0.11, "harmonic_wavenumbers_cm⁻¹": "121 500 1146", "atoms_Å": "Ir 0.000 0.000 0.000; O -0.458 0.762 1.355; Cl 1.376 -1.368 -0.835"}}, {"species": "IrOCl⁻", "spin": "doublet", "⟨S²⟩_in_ωB97M-V": 0.77, "spins_relaxed": ["doublet", "quartet"], "electronic_energies_of_other_low_spins_over_this_one_eV": {"quartet": {"ωB97M-V": 0.08, "PBE0-D3(BJ)": 0.1, "r²SCAN-D4": 0.1, "B2GP-PLYP-D3(BJ)": 0.19}}, "starts_relaxed": {"by the learned potential": 44, "by DFT": 16}, "in_ωB97X-D3(BJ)": {"parts": [{"part": "Ir", "count": 1, "Hirshfeld_charge_e": -0.25, "Hirshfeld_spin": 0.65}, {"part": "O", "count": 1, "distances_Å": {"Ir–O": 1.709}, "Hirshfeld_charge_e": -0.39, "Hirshfeld_spin": 0.28}, {"part": "Cl", "count": 1, "distances_Å": {"Ir–Cl": 2.267}, "Hirshfeld_charge_e": -0.37, "Hirshfeld_spin": 0.07}], "angles_degrees": {"Cl–Ir–O": [157]}, "zero_point_energy_eV": 0.088, "harmonic_wavenumbers_cm⁻¹": "100 344 972", "atoms_Å": "Ir 0.000 0.000 0.000; O -0.567 0.851 1.369; Cl 1.361 -1.352 -1.208"}}], "notes_on_the_results": {"doubts": ["ωB97M-V is 0.65 eV from CCSD(T) for e⁻ + IrOCl → IrCl⁺ + O⁻ + e⁻ (and over 0.35 eV for 4 more thresholds), so the main value is unsure.", "CCSD(T) is unsure, since its triples move it by 0.87 eV for e⁻ + IrOCl → IrCl⁺ + O + 2 e⁻ (and over 0.6 eV for 6 more thresholds).", "In the reference determinant of CCSD(T), IrOCl is a mixture of spins (⟨S²⟩ is 0.26, against 0.00 for a pure singlet), which makes CCSD(T) less sure.", "In the reference determinant of B2GP-PLYP-D3(BJ), IrOCl⁺ is a mixture of spins (⟨S²⟩ is 0.99, against 0.75 for a pure doublet), which makes B2GP-PLYP-D3(BJ) less sure.", "The quartet of IrOCl⁻ lies too close to its doublet to be sure of its spin.", "In the reference determinant of B2GP-PLYP-D3(BJ), IrOCl⁻ is a mixture of spins (⟨S²⟩ is 1.02, against 0.75 for a pure doublet), which makes B2GP-PLYP-D3(BJ) less sure.", "The doublet of IrCl⁻ lies too close to its quartet to be sure of its spin.", "The methods disagree on the spin of IrO: the doublet is lower in r²SCAN-D4, by up to 0.04 eV. The relaxed IrO is taken as the quartet in every method.", "In the reference determinant of B2GP-PLYP-D3(BJ), IrOCl⁺ at the neutral's structure is a mixture of spins (⟨S²⟩ is 1.09, against 0.75 for a pure doublet), which makes B2GP-PLYP-D3(BJ) less sure.", "In ωB97M-V, IrOCl at the anion's structure is a mixture of spins (⟨S²⟩ is 0.40, against 0.00 for a pure singlet), and no energy is corrected for that."]}, "run_times": ["search over shapes, conformers and spins, with the learned potential OrbMol-v2, 2 runs (2 to 3 atoms): 9 to 14 s each on 4 vCPUs (AMD EPYC).", "ωB97X-D3(BJ) relaxations of a neutral species, with its vibrations, and its single points in four functionals and with spin–orbit coupling, and its ions at that structure, its Hartree–Fock orbitals and its dipole in small fields, in PySCF, 5 runs (1 to 3 atoms): 20 to 699 s each on 4 vCPUs (AMD EPYC, Intel Xeon).", "CCSD(T) in a quadruple-zeta basis, in PySCF, 12 runs (2 to 3 atoms): 106 to 537 s each on 8 vCPUs (AMD EPYC, Intel Xeon).", "search over the ions' shapes, conformers and spins, with the learned potential OrbMol-v2 (3 atoms): 27 s on 4 vCPUs (AMD EPYC).", "ωB97X-D3(BJ) relaxations of a cation, with its vibrations, and its single points in four functionals and with spin–orbit coupling, in PySCF, 5 runs (1 to 3 atoms): 7 to 696 s each on 4 vCPUs (AMD EPYC).", "ωB97X-D3(BJ) relaxations of an anion, with its vibrations, and its single points in four functionals and with spin–orbit coupling, in PySCF, 5 runs (1 to 3 atoms): 10 to 1,030 s each on 4 vCPUs (AMD EPYC).", "CCSD(T) in a quadruple-zeta basis, in PySCF, 6 runs (1 atoms): 5 to 10 s each on 4 vCPUs (AMD EPYC).", "a repeat of a neutral's Hartree–Fock orbitals, in PySCF (3 atoms): 27 s on 16 vCPUs (AMD EPYC).", "a repeat of two charges' ωB97M-V single points, for the orbital between them, in PySCF (3 atoms): 44 s on 4 vCPUs (AMD EPYC)."]}